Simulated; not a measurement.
{"formula": "CuHg2GaTe4", "space_group": "I-42m", "property": "orbital make-up of the electronic states", "method": {"name": "r²SCAN+rVV10, with Löwdin's projections of the states", "program": "our DFT code", "known_error": "In our tests on 61 crystals, our DFT code and VASP agreed within 0.05 eV on a centre and 1 point on a share nine times in ten, but another choice of orbitals often changes a share by 10 to 60% of itself, and typically moves a centre by 0.1 eV, or by 0.3 for an early metal's d and 0.7 for a metal's p."}, "notes": ["Our DFT code projects the states on free atoms' orbitals, made orthogonal by Löwdin's method, and our own script averages over energy, so counts and shares are approximate.", "A shell's centre is the mean energy of the middle 80% of its filled states, over all its element's atoms, and its marks are the means around their 10% and 90% points. Its count includes its share of the bonds, so a formally empty shell has one too.", "Energies are from the valence-band top, and states are counted down to −12 eV, or −17 for Hg 5d, Ga 4s, Ga 4p, Te 5s and Te 5p. A shell may have gaps between its marks, so its centre is a mean and needn't be a level. Weight in a distant band can pull a mark far out, and the centre too.", "The shares of the highest filled and the lowest empty state are means over any states that are degenerate with them. Those within 0.3 eV can differ, since a flatter band nearby can outweigh that state.", "The rest of the states lies in shells that aren't named, such as most elements' outer s, or in no orbital, as between the atoms. At the lowest empty state it is so large that the named shells are a poor description. Most metals' empty p shells aren't projected on, so their neighbours' counts and shares take in part of that weight.", "These states are calculated without spin–orbit coupling, which would split Hg 5d and Te 5p, and could mix or swap the make-up of the band edges.", "The remaining notes are on the crystal's structure and ground state.", "r²SCAN+rVV10 puts Cu's and Ag's filled d levels too high, so such a compound's gap is typically 0.6 to 1.1 eV too narrow, and can close."], "caution": "Some of these results are doubtful; see the notes after them.", "values": {"filled_shells": {"Cu 3d": {"electrons_per_atom": 9.8, "centre_eV": -2.24, "lower_mark_eV": -3.3, "upper_mark_eV": -1.1}, "Hg 5d": {"electrons_per_atom": 10.0, "centre_eV": -7.32, "lower_mark_eV": -7.6, "upper_mark_eV": -6.5}, "Ga 4s": {"electrons_per_atom": 1.2, "centre_eV": -7.51, "lower_mark_eV": -12.3, "upper_mark_eV": -4.2}, "Ga 4p": {"electrons_per_atom": 1.9, "centre_eV": null, "lower_mark_eV": null, "upper_mark_eV": -1.8}, "Te 5s": {"electrons_per_atom": 1.8, "centre_eV": -11.64, "lower_mark_eV": -12.4, "upper_mark_eV": -7.3}, "Te 5p": {"electrons_per_atom": 4.6, "centre_eV": -2.99, "lower_mark_eV": -6.2, "upper_mark_eV": -0.9}}, "shares_within_0.3_eV_of_the_valence_band_top_percent": {"Te 5p": 73, "Cu 3d": 18, "Hg 5d": 4, "Ga 4p": 1, "Te 5s": 1, "the rest": 4}, "shares_within_0.3_eV_of_the_conduction_band_bottom_percent": {"Te 5s": 23, "Te 5p": 21, "Ga 4s": 15, "Cu 3d": 2, "the rest": 39}, "shares_of_the_highest_filled_state_percent": {"Te 5p": 77, "Cu 3d": 15, "Hg 5d": 4, "the rest": 2}, "shares_of_the_lowest_empty_state_percent": {"Te 5s": 28, "Ga 4s": 17, "Te 5p": 10, "the rest": 45}}, "structure": {"cell": {"a": 6.215, "c": 12.687}, "sites": [["Cu", "2a", 0, 0, 0], ["Hg", "4d", 0, 0.5, 0.25], ["Ga", "2b", 0, 0, 0.5], ["Te", "8i", 0.245, 0.245, 0.1118]], "relaxed_in": "r²SCAN+rVV10", "starting_structure": "a calculated one, made by putting other elements into a structure from the Materials Project or the Crystallography Open Database and relaxing it with the learned potential PET-OMat"}, "ground_state": {"method": "r²SCAN+rVV10", "program": "our DFT code", "energy_above_hull_meV_per_atom": 13, "magnetic_order": "none"}, "notes_on_the_results": {"notes": ["Part of Ga 4p lies far down, among the s bands, which pull its lower mark down to −11.8 eV, and can pull its centre too, which comes out at −5.37 eV, so neither is given as a value.", "At the conduction-band bottom the band is so light that few k-points lie near it, so the shares within 0.3 eV of it may be off by 10 points.", "The remaining notes are on the crystal's structure and ground state.", "Another structure of this formula, one from Alexandria in space group I-4, lies 13 meV per atom below the crystal."]}, "run_times": {"this_property": ["Our DFT code, r²SCAN+rVV10 single point with density of states (8 atoms, 7×7×7 k-mesh, 10×10×10 k-mesh for the density of states): 20 s on 16 vCPUs (AMD EPYC)."]}}